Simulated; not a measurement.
{"formula": "Na3Tl5", "space_group": "I4/mmm", "property": "plasma frequency and Fermi velocity", "method": {"name": "r²SCAN", "program": "The DFT code and BoltzTraP2 26.3.1", "known_error": "In our tests on 28 metals, its plasma frequencies missed the measured ones by 13% in the median and were mostly too high, most of all in the magnets Fe and FeSn, at 1.7 and 2.6 times the measured."}, "notes": ["BoltzTraP2 interpolated the bands from 550 irreducible k-points. The sums over the Fermi surface are at 300 K, without spin–orbit coupling. The plasma frequency is Drude's, unscreened. All electrons are taken to have one mean free path λ, which isn't calculated. Correlations that make electrons heavier are left out."], "caution": "The crystal's structure or ground state is in some doubt; see the notes after the results.", "values": {"plasma_frequency_eV": 6.07, "rms_fermi_velocity_1e5_m_per_s": 9.12, "resistivity_times_mean_free_path_1e-16_ohm_m2": 12.8, "lowest_plasma_frequency_eV": 4.87, "highest_plasma_frequency_eV": 6.59, "resistivity_times_mean_free_path_along_best_axis_1e-16_ohm_m2": 11.3, "resistivity_times_mean_free_path_along_worst_axis_1e-16_ohm_m2": 17.8}, "structure": {"cell": {"a": 6.762, "c": 9.699}, "sites": [["Na", "2a", 0, 0, 0], ["Na", "4c", 0, 0.5, 0], ["Tl", "2b", 0, 0, 0.5], ["Tl", "8f", 0.25, 0.25, 0.25]], "relaxed_in": "r²SCAN", "starting_structure": "a calculated one, made by putting other elements into a structure from the Materials Project or the Crystallography Open Database and relaxing it with the learned potential PET-OMat"}, "ground_state": {"method": "r²SCAN", "program": "dft", "energy_above_hull_meV_per_atom": 29, "magnetic_order": "none"}, "notes_on_the_results": {"notes": ["The plasma frequency is 6.59 eV in the ab plane and 4.87 along c, with a root mean square of 6.07. On their own k-mesh, these sums have 0.47 states per eV and atom at the Fermi level.", "The resistivity times λ is 11.3 × 10⁻¹⁶ Ω m² in the ab plane and 17.8 along c, with a harmonic mean of 12.8.", "The remaining notes are on the crystal's structure and ground state.", "Another structure of this formula, one from Alexandria in space group Cmmm, lies 10 meV per atom below the crystal."]}, "run_times": {"this_property": ["r²SCAN single point with band energies, 2 runs (8 atoms, 200 k-points): 5 s (bands at 40 k-points) and 8 s (bands at 102 k-points) on 4 vCPUs (AMD EPYC).", "r²SCAN single point with band energies, 5 runs (8 atoms, 200 k-points): from 7 s (bands at 244 k-points) to 13 s (bands at 550 k-points) on 16 vCPUs, summing to 53 s.", "BoltzTraP2, band interpolation and Boltzmann transport, 4 runs (8 atoms, 6 bands): from 13 s (40 irreducible k-points) to 16 s (550 irreducible k-points) on 4 vCPUs (Intel Xeon), summing to 55 s.", "Together these used 19 vCPU-minutes."]}}